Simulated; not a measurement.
{"formula": "Tb2Sn2O7", "space_group": "Fd-3m", "property": "elastic stiffness", "method": {"name": "r²SCAN, from the stresses under strains of about 1% with the atoms relaxed, at 0 K", "program": "our DFT code", "known_error": "In our tests of r²SCAN on semiconductors and insulators without moments, the bulk modulus was typically 6% from the measured one (167 crystals), and the shear modulus 4%, mostly too high (57)."}, "notes": ["The constants are the independent ones, in Voigt's notation.", "The first three moduli are a polycrystal's, as Hill's means of Reuss's and Voigt's bounds, and they give the sound speeds and the Debye temperature. The hydrostatic bulk modulus is a single crystal's, in the limit of zero pressure. The minimum conductivity is Cahill's estimate of what vibrations alone would carry in the same solid fully disordered, at high temperature, and isn't the crystal's.", "An elastically stable crystal can still have unstable vibrations.", "With 4f held in the core, any softening from those electrons' order or their response to a strain is left out. In our tests on 19 such crystals of trivalent lanthanides, eight of them elements, the bulk modulus was typically 4% from the measured one.", "The values leave out spin–orbit coupling.", "The remaining notes are on the crystal's structure and ground state.", "Tb is calculated as trivalent, with its 4f electrons held in the core, so their moment and levels are left out. Its PAW file is pslibrary's, regenerated with an added f projector that was set by agreement with VASP.", "Tb's filled 4f level can really lie above the anions' bands, and narrow the gap greatly.", "The gap in r²SCAN is usually too narrow, unless a real 4f level lies inside it.", "The ground state's values with spin–orbit coupling are our DFT code's without it, plus the changes that VASP finds in r²SCAN, since our DFT code can't add it with our PAW files that hold 4f electrons in the core."], "values": {"bulk_modulus_GPa": 189, "shear_modulus_GPa": 103, "young_modulus_GPa": 262, "poisson_ratio": 0.27, "elastically_stable": true, "elastic_constants_GPa": {"C11": 335, "C12": 116, "C44": 98.8}, "density_g_per_cm3": 7.84, "hydrostatic_bulk_modulus_GPa": 189, "bulk_modulus_bounds_GPa": [189, 189], "shear_modulus_bounds_GPa": [103, 103], "universal_anisotropy_index": 0.01, "bulk_over_shear_modulus": 1.84, "young_moduli_along_x_y_z_GPa": [276, 276, 276], "linear_compressibilities_along_x_y_z_per_TPa": [1.76, 1.76, 1.76], "longitudinal_sound_speed_km_per_s": 6.45, "transverse_sound_speed_km_per_s": 3.62, "mean_sound_speed_km_per_s": 4.03, "debye_temperature_K": 513, "minimum_lattice_thermal_conductivity_W_per_m_K": 1.4}, "structure": {"origin_choice": 2, "cell": {"a": 10.417}, "sites": [["Tb", "16c", 0, 0, 0], ["Sn", "16d", 0.5, 0.5, 0.5], ["O", "8a", 0.125, 0.125, 0.125], ["O", "48f", 0.4128, 0.125, 0.125]], "relaxed_in": "r²SCAN", "starting_structure": "a calculated one from the Materials Project"}, "ground_state": {"method": "r²SCAN", "program": "our DFT code", "energy_above_hull_meV_per_atom": 0, "magnetic_order_without_4f_moments": "none"}, "run_times": {"this_property": ["Our DFT code, r²SCAN relaxation in a fixed cell for the elastic constants, 2 runs (22 atoms, 4×4×4 k-mesh, 3 steps): 23 to 46 s each on 4 vCPUs (Intel Xeon)."]}}